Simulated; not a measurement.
{"material": "amorphous SiO₂/largely crystalline HfO₂ with an oxide layer of 75% Ga and 25% Nd", "family": "dipole layers between amorphous silica and largely crystalline hafnia", "design": {"dopant": "Ga", "codopant": "Nd", "share": 25}, "added_cations_1e14_per_cm2": {"Ga": 5.44, "Nd": 1.81}, "method": "Learned potentials made this structure. NEP89 quenched the two films, and PET-MAD relaxed them, and then, with every mass set to 25 u, melted the middle of the stack at 5000 K, held it at 3200 K for 4.5 ps, cooled it to 1400 K in 9 ps and then to 100 K, and relaxed it. r²SCAN in our DFT code at 500 eV (PAW, Γ point, dipole correction) then relaxed it for up to 12 steps, towards 0.12 eV/Å. Atoms tagged 0 stayed where the potentials put them, and those tagged 2 moved as one body. The undoped stacks' and crystalline oxides' values were calculated beforehand in our DFT code, with the same PAW files. A threshold shift is the vacuum step of a blank, which is the same stack with a layer of HfO₂, less this stack's. The learned potential is poor for open 4f shells, so it melted La in place of Nd, and only the DFT relaxation tells the two apart. There Nd is trivalent, with its 4f electrons held in the core, so their levels are left out of the gap.", "check_against_measurements": "This method missed its check: for six elements, differences between mean shifts were 0.32 V off, where 0.25 was allowed and predicting no change gives 0.44. That supports a large change's direction, and not its size. The other quantities are unchecked. No measured shift was compared for Ga. No measured shift was compared for Nd.", "limits": "There is no silicon channel, gate metal or fixed charge, and the layer was put at the interface by hand. The potentials have no explicit long-range electrostatics. PET-MAD's energies favour large dipoles more than r²SCAN's do, so it probably exaggerates differences between layers. The slab's free faces can set its gap. The melt's height is fixed by an assumed volume for each oxide, which the added thickness mostly repeats.", "note": "This is one small glass. Its step scatters from glass to glass by 0.6 to 1.2 V, depending on the layer, so only the mean of many is a prediction. A state's shares are as our DFT code divides it among the atoms, and another division would give other shares.", "caution": "Some of these results are doubtful; see the notes after them.", "zero_of_the_shifts": "The blank only adds HfO₂ to HfO₂, which should shift nothing, yet its vacuum step lies 0.26 ± 0.05 V from that of the stack with no layer, for an unknown cause. So the zero of these shifts is unsure by about that much, and those from the blank were mostly more negative than the measured ones. This layer's mean shift is negative from the blank and positive from the stack with no layer, so the calculation doesn't show which way it moves a threshold.", "threshold_shift_of_all_cells_V": {"mean": -0.177, "standard_error": 0.075, "cells": 128, "mean_from_the_stack_with_no_layer": 0.088}, "r2SCAN": {"vacuum_step_hafnia_less_silica_eV": -1.935, "slab_gap_eV": 4.056, "highest_filled_state_shares": {"O": 0.95, "Si": 0.02, "Hf": 0.01, "Nd": 0.01, "Ga": 0.01}, "lowest_empty_state_shares": {"O": 0.56, "Si": 0.02, "Hf": 0.24, "Nd": 0.02, "Ga": 0.17}, "threshold_shift_V": 1.161, "largest_force_left_eV_per_angstrom": 0.044, "dopants": {"Ga": {"effective_coordination_number": 3.85, "oxygen_bond_angstrom": 1.849, "share_of_its_oxygens_on_Si": 0.44, "share_of_its_oxygens_on_Hf": 0.5}, "Nd": {"effective_coordination_number": 4.06, "oxygen_bond_angstrom": 2.323, "share_of_its_oxygens_on_Si": 0.7, "share_of_its_oxygens_on_Hf": 0.3}}, "Si_O_Si_bridges": 41, "oxygens_on_one_Si": 14, "O_O_bonds": 0}, "structure_from_the_learned_potentials": {"cell_angstrom": [10.5, 10.5, 29.0], "elements": "O O O O O O Si O O O O Si O Si O O O O O O Si Si O O O Si O O Si Si O O Si O O O Si Si O O O Si O Si O Si O O O O O Si Si Si O O Si Si O Si O Si O Si O O O Si O O O Si O O O Hf O O O Hf Hf Hf O O O Hf Hf O O O O O O O O O O O Hf O O Hf O Hf O Hf O O Hf Hf O O Hf O O Hf Hf Hf O O O O O Hf Hf Hf O O O O O O Hf O O O Hf Hf O O Hf Hf O O Nd O O Ga O Ga O O O Ga Nd O Ga O O O Ga O O Ga", "tags": "10001101011011010100010001101011110100110100101110011000110110110010001012112222121121221212222111111221211221212112211222212111121221121112221211111111111111111111", "positions_angstrom": [[0.383, 4.613, 12.851], [0.661, 9.747, 8.3], [6.392, 0.08, 6.036], [7.056, 6.276, 7.925], [9.061, 2.813, 12.135], [6.607, 4.661, 9.958], [3.548, 4.322, 8.547], [9.482, 9.129, 12.445], [1.014, 5.761, 5.678], [2.608, 8.102, 9.053], [4.083, 4.963, 16.102], [2.032, 4.522, 5.976], [5.19, 7.607, 9.736], [6.109, 8.944, 9.907], [0.21, 8.219, 6.182], [8.56, 2.272, 9.619], [8.786, 9.761, 7.025], [3.59, 5.579, 9.62], [6.623, 9.384, 8.45], [3.448, 2.837, 9.195], [7.683, 5.137, 8.856], [3.371, 7.366, 13.07], [4.848, 4.446, 7.578], [6.923, 8.059, 6.1], [3.56, 4.6, 5.325], [10.274, 6.378, 9.652], [4.906, 4.532, 13.51], [0.083, 6.417, 8.089], [1.899, 9.561, 9.344], [8.781, 2.547, 8.05], [3.282, 7.632, 11.449], [2.623, 5.84, 12.97], [0.177, 8.554, 11.506], [5.365, 10.163, 10.608], [0.452, 0.403, 5.922], [9.685, 6.89, 15.012], [10.4, 6.648, 6.479], [6.131, 1.59, 6.603], [0.964, 5.674, 10.552], [4.959, 7.502, 13.384], [1.228, 3.154, 5.528], [1.191, 5.826, 12.174], [7.602, 1.926, 7.162], [0.953, 1.858, 6.489], [10.087, 7.899, 10.156], [5.069, 4.354, 5.971], [8.853, 5.683, 9.911], [6.858, 9.862, 13.085], [6.555, 2.216, 11.66], [2.431, 1.623, 7.098], [10.278, 2.245, 7.543], [8.321, 6.112, 14.779], [8.003, 9.533, 11.943], [3.51, 1.493, 8.29], [5.62, 2.829, 5.651], [5.017, 1.381, 7.756], [4.257, 3.984, 14.847], [8.073, 1.989, 11.13], [8.871, 6.285, 5.992], [3.635, 7.192, 9.932], [1.285, 9.594, 10.885], [7.275, 6.494, 6.334], [2.58, 8.177, 14.192], [9.567, 3.798, 13.3], [2.263, 4.556, 7.588], [8.531, 4.134, 7.918], [7.337, 8.445, 10.912], [10.399, 9.663, 6.855], [6.222, 5.468, 5.579], [3.064, 0.186, 9.1], [0.653, 7.334, 12.467], [7.186, 9.444, 6.915], [5.8, 6.292, 18.104], [4.057, 10.129, 23.663], [6.734, 9.144, 15.952], [9.314, 7.884, 19.416], [9.293, 2.483, 21.662], [7.553, 7.689, 23.618], [7.559, 10.132, 23.666], [5.804, 3.73, 23.246], [5.902, 2.492, 19.557], [7.556, 1.072, 22.14], [0.482, 9.088, 19.723], [7.53, 1.343, 20.091], [4.054, 2.436, 23.613], [0.543, 0.106, 18.296], [4.059, 6.317, 22.14], [9.306, 10.453, 21.852], [0.86, 5.002, 16.201], [4.053, 4.88, 23.671], [2.102, 9.242, 17.798], [2.299, 2.476, 21.66], [0.559, 4.876, 23.675], [9.301, 7.73, 21.66], [5.808, 10.454, 21.848], [5.873, 0.947, 17.904], [9.261, 3.734, 17.718], [2.828, 3.013, 14.731], [2.359, 2.698, 19.594], [7.614, 6.589, 19.978], [0.47, 3.766, 19.741], [5.808, 8.982, 23.238], [5.802, 2.48, 21.657], [3.973, 5.206, 18.128], [7.554, 4.881, 23.675], [9.2, 2.572, 19.583], [9.994, 3.064, 14.682], [0.549, 2.434, 23.616], [9.303, 3.731, 23.25], [5.814, 7.676, 19.563], [5.808, 5.201, 21.856], [8.371, 4.868, 13.597], [7.556, 6.32, 22.145], [3.976, 6.546, 19.964], [7.583, 3.859, 19.703], [2.31, 8.978, 23.238], [0.56, 6.314, 22.143], [7.748, 10.09, 17.337], [9.163, 1.091, 18.112], [2.315, 7.726, 21.653], [7.548, 2.438, 23.618], [4.063, 7.687, 23.611], [9.307, 5.204, 21.863], [2.27, 7.921, 19.456], [4.056, 1.068, 22.138], [0.559, 5.119, 18.257], [2.28, 6.531, 17.954], [7.366, 8.943, 18.976], [0.501, 1.28, 19.997], [0.564, 7.685, 23.61], [8.3, 0.398, 11.172], [2.307, 5.198, 21.853], [9.307, 8.983, 23.243], [4.141, 1.272, 19.953], [0.604, 6.569, 19.928], [0.557, 10.125, 23.669], [7.598, 5.199, 18.094], [3.876, 0.07, 18.026], [4.217, 3.799, 19.593], [2.304, 10.45, 21.849], [0.555, 1.066, 22.143], [2.305, 3.73, 23.246], [4.259, 8.945, 19.177], [5.808, 7.729, 21.653], [6.341, 5.473, 12.083], [9.364, 6.374, 18.077], [7.349, 7.049, 13.869], [5.564, 0.709, 12.062], [6.103, 3.62, 17.716], [9.346, 2.327, 16.415], [2.31, 1.241, 18.244], [2.309, 3.963, 18.026], [9.571, 9.151, 17.546], [1.235, 3.303, 15.645], [1.165, 7.42, 15.743], [7.651, 5.436, 16.077], [6.256, 2.233, 16.54], [7.794, 1.431, 15.991], [3.85, 0.221, 16.083], [4.08, 0.743, 13.02], [6.294, 8.481, 14.304], [5.17, 2.594, 15.16], [0.595, 1.762, 16.512], [3.824, 1.27, 14.668]]}, "structure_after_r2SCAN": {"cell_angstrom": [10.5, 10.5, 29.0], "elements": "O O O O O O Si O O O O Si O Si O O O O O O Si Si O O O Si O O Si Si O O Si O O O Si Si O O O Si O Si O Si O O O O O Si Si Si O O Si Si O Si O Si O Si O O O Si O O O Si O O O Hf O O O Hf Hf Hf O O O Hf Hf O O O O O O O O O O O Hf O O Hf O Hf O Hf O O Hf Hf O O Hf O O Hf Hf Hf O O O O O Hf Hf Hf O O O O O O Hf O O O Hf Hf O O Hf Hf O O Nd O O Ga O Ga O O O Ga Nd O Ga O O O Ga O O Ga", "tags": "10001101011011010100010001101011110100110100101110011000110110110010001012112222121121221212222111111221211221212112211222212111121221121112221211111111111111111111", "positions_angstrom": [[0.562, 4.423, 12.716], [0.661, 9.747, 8.3], [6.392, 0.08, 6.036], [7.056, 6.276, 7.925], [9.303, 2.5, 12.027], [6.603, 4.593, 9.904], [3.548, 4.322, 8.547], [9.541, 8.99, 12.441], [1.014, 5.761, 5.678], [2.623, 8.091, 9.019], [4.402, 4.577, 15.854], [2.032, 4.522, 5.976], [5.214, 7.521, 9.624], [6.149, 8.822, 9.865], [0.21, 8.219, 6.182], [8.586, 2.196, 9.59], [8.786, 9.761, 7.025], [3.572, 5.561, 9.618], [6.623, 9.384, 8.45], [3.448, 2.837, 9.195], [7.683, 5.137, 8.856], [3.511, 7.192, 12.965], [4.848, 4.446, 7.578], [6.923, 8.059, 6.1], [3.56, 4.6, 5.325], [10.274, 6.329, 9.639], [5.057, 4.22, 13.238], [0.083, 6.417, 8.089], [1.914, 9.545, 9.326], [8.781, 2.547, 8.05], [3.356, 7.625, 11.399], [2.761, 5.687, 12.8], [0.261, 8.462, 11.5], [5.404, 10.018, 10.578], [0.452, 0.403, 5.922], [9.919, 6.588, 14.792], [10.4, 6.648, 6.479], [6.131, 1.59, 6.603], [0.977, 5.581, 10.465], [5.123, 7.213, 13.229], [1.228, 3.154, 5.528], [1.299, 5.699, 12.066], [7.602, 1.926, 7.162], [0.953, 1.858, 6.489], [10.126, 7.842, 10.161], [5.069, 4.354, 5.971], [8.839, 5.664, 9.93], [6.942, 9.681, 13.016], [6.725, 2.031, 11.689], [2.431, 1.623, 7.098], [10.278, 2.245, 7.543], [8.544, 5.858, 14.555], [8.075, 9.351, 11.863], [3.51, 1.493, 8.29], [5.62, 2.829, 5.651], [5.017, 1.381, 7.756], [4.503, 3.622, 14.578], [8.198, 1.771, 11.078], [8.871, 6.285, 5.992], [3.66, 7.173, 9.876], [1.323, 9.544, 10.882], [7.275, 6.494, 6.334], [2.786, 7.947, 14.162], [9.757, 3.571, 13.119], [2.263, 4.556, 7.588], [8.531, 4.134, 7.918], [7.371, 8.263, 10.854], [10.399, 9.663, 6.855], [6.222, 5.468, 5.579], [3.064, 0.186, 9.1], [0.786, 7.214, 12.403], [7.186, 9.444, 6.915], [6.097, 5.819, 17.83], [4.378, 9.626, 23.34], [6.928, 8.74, 15.819], [9.615, 7.436, 19.114], [9.614, 1.979, 21.339], [7.874, 7.186, 23.295], [7.88, 9.628, 23.343], [6.125, 3.227, 22.923], [6.23, 2.019, 19.23], [7.877, 0.568, 21.818], [0.809, 8.614, 19.419], [7.856, 0.84, 19.756], [4.376, 1.933, 23.29], [0.859, -0.357, 17.986], [4.38, 5.813, 21.817], [9.627, 9.949, 21.529], [1.158, 4.686, 15.954], [4.375, 4.376, 23.348], [2.398, 8.777, 17.469], [2.62, 1.973, 21.338], [0.88, 4.373, 23.353], [9.622, 7.227, 21.337], [6.129, 9.95, 21.526], [6.185, 0.502, 17.614], [9.573, 3.306, 17.432], [3.053, 2.701, 14.504], [2.675, 2.216, 19.27], [7.924, 6.104, 19.662], [0.786, 3.277, 19.449], [6.13, 8.478, 22.915], [6.123, 1.976, 21.335], [4.266, 4.761, 17.85], [7.875, 4.378, 23.352], [9.515, 2.117, 19.275], [10.176, 2.838, 14.503], [0.87, 1.931, 23.293], [9.624, 3.228, 22.927], [6.131, 7.21, 19.254], [6.129, 4.697, 21.533], [8.541, 4.637, 13.349], [7.877, 5.816, 21.823], [4.288, 6.066, 19.666], [7.893, 3.376, 19.419], [2.631, 8.475, 22.916], [0.881, 5.81, 21.82], [8.039, 9.678, 17.106], [9.503, 0.658, 17.793], [2.636, 7.222, 21.331], [7.87, 1.934, 23.296], [4.384, 7.184, 23.288], [9.628, 4.7, 21.54], [2.59, 7.459, 19.16], [4.377, 0.564, 21.815], [0.859, 4.672, 17.996], [2.583, 6.096, 17.668], [7.694, 8.481, 18.725], [0.827, 0.789, 19.683], [0.886, 7.181, 23.287], [8.377, 0.172, 11.012], [2.629, 4.695, 21.53], [9.628, 8.479, 22.92], [4.449, 0.774, 19.63], [0.93, 6.087, 19.635], [0.878, 9.622, 23.346], [7.901, 4.75, 17.8], [4.193, -0.398, 17.725], [4.533, 3.302, 19.266], [2.625, 9.947, 21.527], [0.876, 0.563, 21.82], [2.626, 3.226, 22.923], [4.562, 8.454, 18.85], [6.13, 7.225, 21.331], [6.496, 5.342, 12.008], [9.682, 5.937, 17.793], [7.549, 6.824, 13.699], [5.648, 0.576, 11.987], [6.455, 3.143, 17.399], [9.626, 1.893, 16.112], [2.622, 0.778, 17.903], [2.6, 3.514, 17.731], [9.885, 8.703, 17.261], [1.456, 2.99, 15.378], [1.385, 7.061, 15.633], [7.9, 5.112, 15.826], [6.52, 1.768, 16.191], [8.083, 0.972, 15.706], [4.219, -0.175, 15.796], [4.08, 0.511, 12.791], [6.436, 8.214, 14.141], [5.402, 2.217, 14.858], [0.894, 1.377, 16.165], [3.936, 0.946, 14.467]]}, "notes_on_the_results": {"known_limit": "Where our DFT code holds a lanthanide's 4f shell in the core, it uses pslibrary's PAW files with an added f projector. That projector was set by agreement with VASP, so a repeat in VASP isn't wholly independent. "}, "run_times": ["melt and quench of 2 cells with the learned potential PET-MAD, 64 runs (164 atoms): 2,640 to 5,559 s each on 4 vCPUs (AMD EPYC, Intel Xeon).", "r²SCAN relaxation in our DFT code, 128 runs (164 atoms): 117 to 1,167 s each on 16 vCPUs (AMD EPYC, Intel Xeon).", "HSE06 single point in our DFT code, 4 runs (164 atoms): 481 to 775 s each on 16 vCPUs (AMD EPYC, Intel Xeon)."]}